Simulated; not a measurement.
{"formula": "Yb2AmSbO6", "space_group": "P2_1/c", "property": "a calculation that gave no result", "of": {"calculation": "a fit to the energies of spin orders", "settings": {"transition": "Curie"}}, "method": {"name": "a fit to the energies of spin orders, for the crystal as relaxed in r²SCAN", "program": "The DFT code for the ground state"}, "notes": ["The remaining notes are on the crystal's structure and ground state.", "Nearly all the compounds of Am from which the hull is built are copies of like elements' compounds, so a missing competing phase is likelier than usual.", "r²SCAN binds trivalent Yb too weakly, by about 0.6 eV for each Yb atom beyond its usual error, and divalent YbCl₂ by 0.4, in our tests against measurement. It also puts Yb's filled 4f levels too high, which narrows the gap of a compound of divalent Yb or closes it.", "A partly filled 5f shell has several states in r²SCAN, and a calculation can end in one that is up to 0.1 eV per atom above the lowest, with another gap and another ranking of the magnetic orders. In our tests against measurement, r²SCAN bound trivalent americium too weakly, by about 0.8 eV for each Am atom, and tetravalent by 0.4. So it can make americium divalent where it really isn't.", "The ground state's moments on americium are the spins alone, without the orbital moments that spin–orbit coupling brings. In trivalent americium, the usual kind, the orbital moment cancels the spin, so americium may really have no moment.", "r²SCAN puts the filled 5f levels of americium too high and the empty ones too low, so the real gap may be much wider than r²SCAN's, as it was by 1.5 to 2 eV in our tests of three dioxides.", "r²SCAN can choose the wrong magnetic order, or give one to a crystal that really has none."], "caution": "The crystal's structure or ground state is in some doubt; see the notes after the results.", "structure": {"cell": {"a": 5.636, "b": 5.975, "c": 10.068, "beta": 124.98}, "sites": [["Yb", "4e", 0.2448, 0.0473, 0.7323], ["Am", "2a", 0, 0, 0], ["Sb", "2d", 0.5, 0, 0.5], ["O", "4e", 0.1491, 0.0891, 0.2808], ["O", "4e", 0.2441, 0.6643, 0.0416], ["O", "4e", 0.4349, 0.2269, 0.0957]], "relaxed_in": "r²SCAN", "starting_structure": "a guess, made by putting other elements into another crystal's structure, with its cell estimated from like compounds, by learned potentials and a fit to DFT's volumes"}, "ground_state": {"method": "r²SCAN", "program": "dft", "energy_above_hull_meV_per_atom": 197, "magnetic_order": "ferromagnetic"}, "notes_on_the_results": {"notes": ["The calculation in r²SCAN gave no ordering temperature. The couplings were to be fitted to the energies of collinear orders. 13 runs were made, in cells of up to 40 atoms, of which 5 are left out, for moments that changed their sizes or directions. The k-meshes have 80 to 140 points. That leaves too few to fix the couplings, so there are no values. Spins that turn over or change size with their order don't follow a Heisenberg model.", "The remaining notes are on the crystal's structure and ground state.", "The crystal's relaxation moved far from the starting structure.", "Two compounds that might be among its lowest competing phases, Yb₃AmO₆ (structure by analogy, space group P1, with 40 atoms in its primitive cell) and Yb₅Am₁₁O₂₄ (structure by analogy, space group P1, with 40 atoms in its primitive cell), went uncalculated, so the energy above the hull may be too low."]}, "run_times": {"this_calculation": ["r²SCAN single point, 5 runs (spin-polarised): from 2.1 min to 10 min (both of those: 20 atoms, 140 k-points) on 16 vCPUs (AMD EPYC), summing to 29 min.", "r²SCAN single point, 8 runs (spin-polarised): from 9.4 min (20 atoms, 140 k-points) to 30 min (40 atoms, 96 k-points) on 32 vCPUs, summing to 2.3 h.", "r²SCAN single point, with its SCF unconverged, 7 runs (40 atoms, spin-polarised): from 4.1 min (96 k-points) to 8.9 min (80 k-points) on 16 vCPUs, summing to 50 min.", "Together these used 95 vCPU-hours."]}}